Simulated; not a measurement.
{"formula": "Cu4In3AlSe8", "space_group": "P1", "property": "piezoelectric response", "method": {"name": "r²SCAN, from the Berry phases and stresses of strained cells, the Born charges and the vibrations at Γ, at 0 K", "program": "dft", "known_error": "In our tests of r²SCAN on three crystals like wurtzite, d₃₃ was 2 to 20% from the measured one, and a soft crystal's coefficients, or those whose electrons' and atoms' parts largely cancel, can be much further off."}, "notes": ["The coefficients are the independent ones of one domain, in Voigt's notation, with x along a and y in the plane of a and b. e is for a held strain, and d for a free crystal. Both change sign in the inverted crystal.", "The remaining notes are on the crystal's structure and ground state.", "r²SCAN puts Cu's and Ag's filled d levels too high, so such a compound's gap is typically 0.6 to 1.1 eV too narrow, and can close."], "caution": "Some of these results are doubtful; see the notes after them.", "values": {"largest_longitudinal_e_C_per_m2": 0.13, "largest_longitudinal_d_pC_per_N": 1.8, "largest_shear_d_pC_per_N": 3.9, "size_of_hydrostatic_d_pC_per_N": 0.0, "largest_longitudinal_g_mV_m_per_N": 15.9, "largest_thickness_coupling_k2_percent": 0.1, "largest_shear_thickness_coupling_k2_percent": 0.3, "largest_clamped_film_e31f_C_per_m2": 0.13, "largest_harvesting_figure_GPa": 0.15, "e_C_per_m2": {"e11": 0.0, "e12": -0.08, "e13": 0.08, "e14": -0.06, "e15": 0.0, "e16": -0.01, "e21": 0.0, "e22": 0.0, "e23": -0.01, "e24": 0.0, "e25": -0.09, "e26": -0.09, "e31": 0.0, "e32": 0.01, "e33": 0.0, "e34": 0.0, "e35": 0.09, "e36": -0.05}, "d_pC_per_N": {"d11": 0.0, "d12": -1.2, "d13": 1.1, "d14": -1.6, "d15": 0.1, "d16": -0.1, "d21": 0.1, "d22": 0.0, "d23": -0.1, "d24": 0.0, "d25": -2.5, "d26": -2.6, "d31": 0.0, "d32": 0.1, "d33": 0.0, "d34": 0.1, "d35": 2.6, "d36": -1.3}}, "structure": {"cell": {"a": 5.749, "b": 7.049, "c": 10.761, "alpha": 90.12, "beta": 74.51, "gamma": 65.94}, "sites": [["Cu", "1a", 0, 0, 0], ["Cu", "1a", 0.1216, 0.1317, 0.6359], ["Cu", "1a", 0.4911, 0.5154, 0.5113], ["Cu", "1a", 0.6203, 0.6337, 0.1257], ["In", "1a", 0.2436, 0.2579, 0.2559], ["In", "1a", 0.3764, 0.3822, 0.8757], ["In", "1a", 0.8658, 0.8826, 0.3855], ["Al", "1a", 0.7485, 0.7571, 0.7556], ["Se", "1a", 0.0646, 0.8212, 0.5824], ["Se", "1a", 0.192, 0.929, 0.1792], ["Se", "1a", 0.3131, 0.0494, 0.815], ["Se", "1a", 0.4141, 0.2142, 0.461], ["Se", "1a", 0.5906, 0.3169, 0.0656], ["Se", "1a", 0.7085, 0.4501, 0.6821], ["Se", "1a", 0.7719, 0.5723, 0.317], ["Se", "1a", 0.912, 0.7076, 0.9435]], "relaxed_in": "r²SCAN", "starting_structure": "a calculated one from the Materials Project"}, "ground_state": {"method": "r²SCAN", "program": "dft", "energy_above_hull_meV_per_atom": 3, "magnetic_order": "none"}, "notes_on_the_results": {"notes": ["Elastic constants, with the atoms free and no field: C₁₁ = 83.7, C₁₂ = 53.7, C₁₃ = 53.4, C₂₂ = 97.2, C₂₃ = 41.1, C₃₃ = 96.6, C₄₄ = 22.5, C₅₅ = 34.9 and C₆₆ = 35.2 GPa, among others.", "The longitudinal e is largest in size along (x, y, z) = (−0.57, 0.78, 0.26), at +0.13 C/m². Of that, −0.73 comes from the electrons with the atoms held, and +0.86 from the atoms' shifts.", "A plate's most nearly longitudinal thickness vibration has a coupling k² of up to 0.1%, with the plate's normal along (x, y, z) = (−0.57, 0.78, 0.27). Along it, the static permittivity with the cell held is 12.8, and the stiffness against stretching is 110 GPa. A shear thickness vibration's k² is up to 0.3%, with the normal along (x, y, z) = (0.71, −0.63, 0.31). Its motion is along (x, y, z) = (0.01, 0.45, 0.89), with an e of 0.12 C/m² in size and a stiffness at zero field of 35.0 GPa. The static permittivity along that normal is 12.9.", "In a film that its substrate holds in the plane, the transverse coefficient e₃₁,f, which is the charge on its faces for a stretch in the plane, is up to 0.13 C/m² in size, with the film's normal along (x, y, z) = (0.00, −0.89, 0.45). With that normal, e₃₁,f is +0.13 C/m² for a stretch along (x, y, z) = (0.70, 0.32, 0.64), against −0.13 for one across that. Of the +0.13, −0.67 comes from the electrons with the atoms held, and +0.80 from the atoms' shifts. The harvesting figure e₃₁,f²/ε is up to 0.15 GPa, with the normal along (x, y, z) = (0.00, −0.89, 0.45), where the film's relative permittivity is 13.2.", "In size, the largest longitudinal d is 1.8 pC/N, along (x, y, z) = (−0.57, 0.78, 0.26). The largest voltage coefficient g of a plate with electrodes on its faces, which is d over the free crystal's permittivity, both along its normal, is 15.9 mV m/N, along (x, y, z) = (−0.58, 0.77, 0.26). The largest shear coefficient of any cut is 3.9 pC/N in size, with the field along (x, y, z) = (0.00, −0.89, 0.45), and the shear in the plane normal to the field. The hydrostatic coefficient, which is the polarisation that an equal pressure on all sides gives, is 0.0 pC/N in size.", "The electrons' and the atoms' parts largely cancel, so e and the figures that follow from it are rough.", "A run warned that its k-mesh is coarse for the Berry phase, since the states at two neighbouring points overlap by only 0.76. So e and the figures that follow from it may be off, by an amount that we haven't tested."]}, "run_times": {"this_property": ["r²SCAN DFPT Γ-point phonons, permittivity and Born charges with their ground state (16 atoms, 120 k-points, further k-points of its own for the field's response): 12 min on 16 vCPUs (AMD EPYC).", "r²SCAN single point with Berry-phase polarisation, 13 runs (16 atoms, 280 k-points): 3.0 to 8.0 min each on 4 vCPUs, summing to 64 min.", "Together these used 7.5 vCPU-hours."]}}